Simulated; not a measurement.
{"formula": "C12H18O2S", "space_group": "C2", "property": "refractive index and optical absorption", "method": {"name": "r²SCAN+rVV10 by independent particles, moved to HSE06's gap, without excitons, local fields, phonons or spin–orbit coupling", "program": "dft", "known_error": "In our tests on three crystals of molecules or rare-gas atoms the refractive index was 6 to 9% too high, partly because their relaxed cells are denser than the measured ones."}, "notes": ["Local fields, which are strong in a molecule or a molecular ion, would lower the index most along its bonds, and can halve the birefringence, though they hardly changed a carbonate's.", "The onsets rest on HSE06's gap, which is too narrow in such crystals, and leave out excitons, which lower a real edge and so take back much of that error, or reverse it. In our two tests, that gap lay 0.3 and 0.4 eV above the measured edge of absorption.", "The remaining notes are on the crystal's structure and ground state.", "In a crystal of molecules, the gap in r²SCAN+rVV10 was typically 35 to 45% narrower than by G₀W₀ in our tests."], "values": {"refractive_index_at_long_wavelengths": 1.68, "electronic_permittivity": 2.82, "refractive_index_at_589_nm": 1.71, "refractive_index_at_589_nm_by_polarisation": {"at 3° from a": 1.62, "along b": 1.7, "nearly perpendicular to the ab plane": 1.8}, "birefringence_at_long_wavelengths": 0.159, "birefringence_at_589_nm": 0.18, "abbe_number": 33, "onset_of_direct_absorption_at_1_per_μm_eV": 4.67, "onset_above_band_gap_eV": 0.08, "onset_of_direct_absorption_at_10_per_μm_eV": 5.26, "direct_absorption_at_589_nm_per_μm": 0, "efficiency_of_an_ideal_solar_cell_0.5_μm_thick_by_direct_absorption_percent": 0.0}, "structure": {"cell": {"a": 22.998, "b": 5.913, "c": 9.489, "beta": 114.83}, "sites": [["C", "4c", 0.0082, 0, 0.2771], ["C", "4c", 0.0265, 0.5947, 0.2376], ["C", "4c", 0.0583, 0.8131, 0.3193], ["C", "4c", 0.1068, 0.3847, 0.628], ["C", "4c", 0.1139, 0.8788, 0.2777], ["C", "4c", 0.1377, 0.4745, 0.7905], ["C", "4c", 0.1377, 0.3453, 0.914], ["C", "4c", 0.1663, 0.6881, 0.822], ["C", "4c", 0.1649, 0.4251, 0.0653], ["C", "4c", 0.169, 0.7112, 0.3504], ["C", "4c", 0.1934, 0.7714, 0.973], ["C", "4c", 0.1921, 0.6403, 0.0934], ["H", "4c", -0.01, 0.541, 0.2754], ["H", "4c", 0.0088, 0.0457, 0.8457], ["H", "4c", 0.002, 0.6231, 0.1123], ["H", "4c", 0.033, 0.9412, 0.7039], ["H", "4c", 0.027, 0.1522, 0.3454], ["H", "4c", 0.0574, 0.4457, 0.5687], ["H", "4c", 0.0599, 0.4546, 0.2575], ["H", "4c", 0.0785, 0.7878, 0.4457], ["H", "4c", 0.1054, 0.2004, 0.6267], ["H", "4c", 0.0958, 0.8741, 0.1504], ["H", "4c", 0.1162, 0.1784, 0.8906], ["H", "4c", 0.1321, 0.4394, 0.5593], ["H", "4c", 0.1539, 0.5348, 0.3281], ["H", "4c", 0.1647, 0.1025, 0.4335], ["H", "4c", 0.169, 0.7894, 0.7295], ["H", "4c", 0.1654, 0.3195, 0.1595], ["H", "4c", 0.1934, 0.7394, 0.4758], ["H", "4c", 0.2165, 0.9358, -0.0023], ["O", "4c", 0.1358, 0.1034, 0.3222], ["O", "4c", 0.2194, 0.0648, 0.6241], ["S", "4c", 0.2324, 0.7456, 0.2865]], "relaxed_in": "r²SCAN+rVV10", "starting_structure": "a measured one from the Crystallography Open Database"}, "ground_state": {"method": "r²SCAN+rVV10", "program": "dft", "energy_above_hull_meV_per_atom": 137, "magnetic_order": "none"}, "notes_on_the_results": {"notes": ["Every transition is moved up by 0.99 eV, which makes the least direct gap 4.59 eV, as in HSE06. That is also its band gap.", "The transition across r²SCAN+rVV10's least direct gap, at Γ, is weak: its Kane energy 2|p|²/m is 0.10 eV, as a mean over polarisations. The first transition at that point whose mean Kane energy is 1 eV or more lies 1.33 eV higher.", "Some polarisation reaches 1 per μm at 4.60 eV, and at 5.35 eV all of them do, a spread of 0.75 eV. The first polarisation lies perpendicular to the ab plane and the last at 9° from a, 82° apart.", "Up to 12 eV, the mean ε₂, smoothed by 0.1 eV, has peaks of 3.4 at 5.9 eV, 3.0 at 6.3 eV and 1.0 at 8.1 eV.", "The remaining notes are on the crystal's structure and ground state.", "Its volume ends 6% smaller than in the measured structure from which it began. The calculation leaves out thermal and zero-point expansion."]}, "run_times": {"this_property": ["HSE06 single point with band energies (66 atoms, 10 k-points, bands at 4 k-points): 24 s on 16 vCPUs (AMD EPYC).", "r²SCAN+rVV10 single point with independent-particle optics (66 atoms, 36 k-points, 233 bands, k·p interpolation between the k-points): 62 s on 16 vCPUs (Intel Xeon).", "r²SCAN+rVV10 single point with independent-particle optics (66 atoms, 36 k-points, 1 k-point for the optics, 96 empty bands): 65 s on 16 vCPUs (Intel Xeon).", "Together these used 40 vCPU-minutes."]}}